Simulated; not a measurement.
{"material": "amorphous TiO₂", "defect": "interstitial F", "method": "These results are calculated by density functional theory, in the hybrid HSE06 unless a key names another functional. The film is modelled by 6 periodic cells, with no surface, which were chosen from 8 for a low energy and a wide gap. First the learned potential PET-MAD-S 1.6 quenched them from the melt at about 50 K/ps, with springs to keep hot anions from pairing. r²SCAN then aged each by keeping whichever of over 100 local disturbances lowered it, and r²SCAN+rVV10 relaxed it to zero stress. Plain r²SCAN then relaxed its atoms once more. Each site is a random hollow of a cell. The film only relaxes about the defect, and isn't melted or annealed with it, so an impurity that was there during growth may be bonded otherwise. The search can move the defect by a bond or more, and to another place at each charge. Our plane-wave PAW DFT code relaxed each charge at fixed volume and spin, first in r²SCAN (500 eV) from distorted starts and from the neighbouring charges' structures, and then in HSE06 (450 eV) from the best of those, at Γ. Spin–orbit coupling and zero-point motion are left out. Charged cells have Kumagai and Oba's correction, and vertical levels that of Gake et al., both in our own code, with the film's dielectric constants from perturbation theory in r²SCAN, at Γ in one to three of its cells.", "known_error": "In our tests, mostly on vacancies, H and main-group guests in oxides and nitrides, a site's thermodynamic level in HSE06 moved by 0.05 eV in VASP at the same structures (root mean square), by 0.2 in a cell four times as large, and by 0.2 with 60% more starts, which moved a mean of six sites by 0.1. Most hardly moved, and a few by 1 eV or more. Those starts moved HSE06's vertical levels by 0.4 eV, and formation energies in both HSE06 and r²SCAN by 0.2, apart from two sites in Si₃N₄. Where we compared them, HSE06's gaps of such cells lay from about 1.5 eV under measured ones (SiO₂ and AlN) to about 1 over (Nb₂O₅), so whether a level near an edge is in a real film's gap isn't settled.", "check_against_measurements": "In HSE06, eleven vertical levels in amorphous oxides were 0.9 eV from measured absorption, photoemission and detrapping energies (root mean square), which misses our bar of 0.6, though an absorption also has the attraction that these leave out. The error in a change was 1.2 eV, against 2.1 for predicting none. HSE06's thermodynamic levels in two silicate glasses failed against redox potentials in melts: under 80% of pairs were in order, and changes were worse than predicting none. A melt compensates each charge and these cells don't, and the errors follow the defect's charge, by about 1 eV for each unit.", "definitions": "A level is the Fermi level at which two relaxed charges are equal in energy, whatever barrier lies between them. A vertical level keeps the atoms of its first charge, and has no attraction between electron and hole. Each method's edges are its own highest filled and lowest empty levels of the same cell with nothing added. They can be tail states, and they and the film's own traps can lie on the miscoordinated atoms that a fast quench leaves. U is the level at which a charge gains an electron less that at which it loses one. It is given only at sites where every carrier is on or beside the defect, so its mean needn't be the difference of the mean levels. A carrier counts as spread if under about half of it lies in a sphere of 15 atoms' volume. So small a cell can't hold a shallow, hydrogen-like state. A state with no unpaired electron is spin-restricted. Each method has its own state of each charge, which is the lowest that it found, except that one with a spread carrier has to be 0.7 eV lower to count, and one with a carrier trapped elsewhere 0.5 eV. Charges that weren't tried can be lower, as the film itself can trap further carriers. A bond is any contact within 0.45 Å of the covalent radii's sum that no third atom bridges at over 80°. Formation energies have the Fermi level at the method's own valence edge, and exchange atoms with F₂ molecules. They leave out what the glass itself gained, where undoing the defect shows a gain.", "charges_tried": ["0", "−1"], "sites": 6, "levels": [{"charges": "0/−1", "above_valence_edge_in_hse06_ev": {"mean": 1.12, "standard_deviation": 0.29, "sites": 6}, "below_conduction_edge_in_hse06_ev": {"mean": 3.12, "standard_deviation": 0.27, "sites": 6}, "above_valence_edge_by_site_in_hse06_ev": [1.6, 1.14, 1.07, 1.23, 0.95, 0.71], "above_valence_edge_where_all_carriers_are_on_or_beside_the_defect_in_hse06_ev": {"mean": 0.91, "standard_deviation": 0.18, "sites": 3}, "above_valence_edge_in_r2scan_ev": {"mean": 0.39, "standard_deviation": 0.3, "sites": 6}, "notes_on_hse06": ["At 3 of the 6 sites a carrier lies mainly on the film's atoms beyond the defect's first neighbours at charge 0, in a trap that the film has anyway or that the defect made.", "At 3 of the 6 sites the spin changes on the atoms beside the F, and hardly on the F itself."]}], "vertical_levels": [{"from_charge": "0", "to_charge": "−1", "above_valence_edge_in_hse06_ev": {"mean": 2.6, "standard_deviation": 0.22, "sites": 3}, "below_conduction_edge_in_hse06_ev": {"mean": 1.62, "standard_deviation": 0.19, "sites": 3}, "above_valence_edge_by_site_in_hse06_ev": [null, null, 2.67, null, 2.77, 2.36], "notes_on_hse06": ["At 3 of the 6 sites there is no value, as a carrier lay away from the defect, the orbital nearest the gap wasn't the defect's, the changed state wasn't found on it, or a calculation failed. The mean leaves such sites out."]}], "states_in_hse06": [{"charge": "0", "sites_by_where_its_carriers_lie": {"some trapped elsewhere in the film": 3, "on or beside the defect": 3}, "sites_where_it_is_the_lowest_of_the_charges_tried_somewhere_in_the_gap": 6, "sites_by_unpaired_electrons": {"1": 6}, "sites_by_element_with_most_spin": {"O": 6}, "the_guests_spin_and_bonds_are_of": "the 3 of these sites with no carrier elsewhere", "spin_on_the_added_F_where_the_state_has_unpaired_electrons": {"mean": 0.01, "standard_deviation": 0.01, "sites": 3}, "bonds_of_the_added_F": {"Ti": {"mean_number": 2.7, "mean_length_angstrom": 2.2}}, "formation_energy_in_hse06_ev": {"mean": -0.72, "standard_deviation": 0.29, "sites": 6}, "formation_energy_in_r2scan_ev": {"mean": -1.08, "standard_deviation": 0.27, "sites": 6}}, {"charge": "−1", "sites_where_it_is_the_lowest_of_the_charges_tried_somewhere_in_the_gap": 6, "sites_by_unpaired_electrons": {"0": 6}, "bonds_of_the_added_F": {"Ti": {"mean_number": 1.8, "mean_length_angstrom": 2.02}}, "formation_energy_in_hse06_ev": {"mean": 0.39, "standard_deviation": 0.29, "sites": 6}, "formation_energy_in_r2scan_ev": {"mean": -0.69, "standard_deviation": 0.25, "sites": 6}}], "film": {"cells": 6, "atoms_in_a_cell": {"O": 72, "Ti": 36}, "atoms_of_all_its_cells_by_number_of_bonds_in_r2scan": {"O": {"2": 92, "3": 292, "4": 48}, "Ti": {"4": 3, "5": 57, "6": 137, "7": 19}}, "density_in_r2scan_rvv10_g_per_cm3": 3.85, "static_dielectric_constant_in_r2scan": 33.0, "electronic_dielectric_constant_in_r2scan": 5.6, "gap_in_hse06_ev": 4.24, "gap_in_r2scan_ev": 2.98, "cells_found_to_trap_one_hole_stably_with_nothing_added_in_hse06": "6 of 6", "level_of_that_hole_above_valence_edge_in_hse06_ev": {"mean": 1.12, "standard_deviation": 0.08, "sites": 6}, "cells_found_to_trap_one_electron_stably_with_nothing_added_in_hse06": "6 of 6", "level_of_that_electron_above_valence_edge_in_hse06_ev": {"mean": 3.54, "standard_deviation": 0.08, "sites": 6}}, "run_times": ["a batch of r²SCAN relaxations in our DFT code, 63 runs (108 to 109 atoms): 12 to 924 s each on 16 vCPUs (AMD EPYC).", "a batch of HSE06 relaxations in our DFT code, 28 runs (2 to 109 atoms): 12 to 587 s each on 16 vCPUs (AMD EPYC).", "a batch of HSE06 single points in our DFT code, 3 runs (109 atoms): 41 to 50 s each on 16 vCPUs (AMD EPYC)."]}